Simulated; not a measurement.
{"formula": "Ni5Pd2Pt5", "space_group": "C2/m", "property": "electric field gradients and quadrupole couplings", "method": {"name": "r²SCAN", "program": "our DFT code", "known_error": "These runs use our DFT code's usual PAW data, as the ground state did."}, "notes": ["The gradients are for atoms at rest. Vzz is the tensor's principal value of largest size. A coupling is the size of eQVzz/h, for the isotope's tabulated quadrupole moment Q (Stone, IAEA, INDC(NDS)-0833, 2021). A site's number counts its element's sites in the structure's order.", "Spin–orbit coupling is left out, which can move the gradients at and beside Pt. In our tests it moved some heavy elements' by next to nothing, and Bi's in Bi₂Se₃ by over half.", "The gradients are those of the magnetic state, whose order, uneven filling of the orbitals or slight distortion can give a site a gradient or an asymmetry that the structure's symmetry forbids. Where it makes a site's atoms differ, the largest is given. An NQR line leaves out the hyperfine field of that order, which would split it.", "The remaining notes are on the crystal's structure and ground state.", "r²SCAN can give a metal moments that are too large, or that the real one lacks, and can choose the wrong order."], "caution": "Some of these results are doubtful; see the notes after them.", "values": {"sites": {"Ni1": {"Vzz_1e21_V_per_m2": -5.58, "asymmetry": 0.75, "isotope": "61Ni", "quadrupole_coupling_size_MHz": 21.9, "highest_NQR_line_MHz": 11.9}, "Ni2": {"Vzz_1e21_V_per_m2": 3.43, "asymmetry": 0.33, "isotope": "61Ni", "quadrupole_coupling_size_MHz": 13.4, "highest_NQR_line_MHz": 6.83}, "Ni3": {"Vzz_1e21_V_per_m2": 0.72, "asymmetry": 0.81, "isotope": "61Ni", "quadrupole_coupling_size_MHz": 2.81, "highest_NQR_line_MHz": 1.55}, "Pd": {"Vzz_1e21_V_per_m2": -0.89, "asymmetry": 0.94, "isotope": "105Pd", "quadrupole_coupling_size_MHz": 14.1, "highest_NQR_line_MHz": 3.78}, "Pt1": {"Vzz_1e21_V_per_m2": 9.81, "asymmetry": 0.32, "Vzz_axis": "along b"}, "Pt2": {"Vzz_1e21_V_per_m2": -1.73, "asymmetry": 0.25, "Vzz_axis": "at 84° to its shortest bond (to Ni)"}, "Pt3": {"Vzz_1e21_V_per_m2": -5.21, "asymmetry": 0.19, "Vzz_axis": "at 76° to its shortest bond (to Ni)"}}}, "structure": {"cell": {"a": 11.541, "b": 3.671, "c": 8.549, "beta": 116.61}, "sites": [["Ni", "2a", 0, 0, 0], ["Ni", "4i", 0.0808, 0, 0.745], ["Ni", "4i", 0.1688, 0, 0.4999], ["Pd", "4i", 0.3393, 0, 0.0049], ["Pt", "2d", 0, 0.5, 0.5], ["Pt", "4i", 0.2557, 0, 0.2594], ["Pt", "4i", 0.4168, 0, 0.7451]], "relaxed_in": "r²SCAN", "starting_structure": "a calculated one from the Alexandria database"}, "ground_state": {"method": "r²SCAN", "program": "our DFT code", "energy_above_hull_meV_per_atom": 41, "magnetic_order": "ferromagnetic"}, "notes_on_the_results": {"notes": ["At Pt2, a coarser mesh of k-points changes the gradient by 7%.", "By Löwdin's projections in our DFT code, Pt1's d orbitals hold 8.99 electrons, and dxy + dx²−y² − (dxz + dyz)/2 − dz² is −0.10, with z along the axis of Vzz; Pt2's d orbitals hold 9.03 electrons, and dxy + dx²−y² − (dxz + dyz)/2 − dz² is +0.04, with z along the axis of Vzz; Pt3's d orbitals hold 9.03 electrons, and dxy + dx²−y² − (dxz + dyz)/2 − dz² is +0.04, with z along the axis of Vzz. These counts move charge from anions to cations, so they compare only between sites with like neighbours, and to about 0.03 electron. A positive imbalance makes Vzz more positive, but uneven p orbitals, which aren't counted, often outweigh it.", "The gradient at Pd, Pt1, Pt2 and Pt3 is what is left of large parts that cancel. In our repeats of gradients over 0.3 × 10²¹ V/m² that passed our other checks, our DFT code's and VASP's sizes differed by over a quarter at 3 of 36 sites of Pd.", "The gradient at Ni1, Ni2 and Ni3 is less sure than the known error says. In our repeats of gradients over 0.3 × 10²¹ V/m² that passed our other checks, our DFT code's and VASP's sizes differed by over a quarter at 17 of 48 sites of Ni, against 4% of the sites of most other elements.", "At Ni1, Ni2, Ni3 and Pd, a coarser mesh of k-points may change the gradient by up to a quarter, or by 0.04 × 10²¹ V/m² where it is small.", "We haven't compared a gradient at Pt1, Pt2 and Pt3 with measurement, so the known error doesn't cover it.", "Where the asymmetry is near 1, Vzz's sign and axis say little."]}, "run_times": {"this_property": ["Our DFT code, r²SCAN single point with electric field gradients (12 atoms, 1,152 k-points, spin-polarised): 4.8 min on 16 vCPUs (Intel Xeon).", "Our DFT code, r²SCAN single point with electric field gradients on a coarser k-mesh as a check (12 atoms, 525 k-points, spin-polarised): 1.8 min on 16 vCPUs (Intel Xeon).", "Our DFT code, r²SCAN single point (12 atoms, 525 k-points, spin-polarised): 85 s on 16 vCPUs (AMD EPYC).", "Together these used 2.1 vCPU-hours."]}}